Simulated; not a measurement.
{"formula": "Tl2Hg3S4", "space_group": "C2/c", "property": "the gap in a hybrid that is tuned to an exact condition in this crystal", "method": {"name": "an optimally tuned hybrid, starting from the crystal as relaxed in r²SCAN+rVV10", "program": "Our DFT code; Quantum ESPRESSO 7.5 and the patched development version 8.0dev_s227 for the tuning; Wannier90 4.0.3", "run_in": "an optimally tuned hybrid with spin–orbit coupling", "in_general": "It is a PBE-based variant of Wing et al.'s hybrid (arXiv:2012.03278). Exact exchange has a share 1/ε∞ at long range. At short range it is tuned until removing an electron from a valence Wannier function costs its level's depth. Elements beyond Ni bring spin–orbit coupling. On 16 simple solids' measured cells, ours missed measured gaps by 0.13 eV on average, 0.4 at worst, allowing for omitted zero-point motion. Quantum ESPRESSO gives the energies, Wannier90 the function, pydefect the images' term and our DFT code the bands. Our own scripts find the share and the function's level and spread, and take spin–orbit coupling and off-mesh edges from a simpler hybrid.", "caveats": ["With r²SCAN's permittivity in place of a hybrid's, this version's gaps lay 0.1 eV under the published method's on average in 16 solids, and 0.3 eV under at most."]}, "notes": ["The crystal as relaxed in r²SCAN+rVV10 was calculated, with no atom moved, in a hybrid based on PBE whose share of exact exchange changes smoothly with the distance between electrons, from one value to another, and is half-way at 1.3 Å. That distance, set by a range parameter of 0.2 per bohr, is held fixed. Quantum ESPRESSO and Wannier90 tuned the share, and our DFT code gave the bands.", "None of the solids behind this hybrid's stated error has an element beyond Ba, so its error here may be larger."], "structure": {"cell": {"a": 11.538, "b": 6.734, "c": 12.999, "beta": 114.91}, "sites": [["Tl", "8f", 0.1744, 0.0786, 0.0499], ["Hg", "4e", 0, 0.125, 0.25], ["Hg", "8f", 0.059, 0.3869, 0.6527], ["S", "8f", 0.0888, 0.3516, 0.4265], ["S", "8f", 0.1804, 0.1117, 0.7556]], "relaxed_in": "r²SCAN+rVV10", "starting_structure": "a measured one from the Crystallography Open Database"}, "values": {"band_gap_by_the_optimally_tuned_hybrid_in_eV": 2.33, "excess_of_the_least_direct_gap_over_the_band_gap_by_the_optimally_tuned_hybrid_in_eV": 0.02, "tuned_share_of_exact_exchange_at_short_range_in_%": 21.8, "spread_of_the_Wannier_function_that_it's_tuned_on_in_Å²": 2.69}, "notes_on_the_results": {"notes": ["At long range the share is 12.0%, the inverse of the electronic permittivity, which by perturbation theory in r²SCAN is 8.32, the mean of the principal values 7.71, 8.07 and 9.19.", "The share at short range was tuned on a Wannier function of the topmost isolated valence bands (39 per formula unit). Of the functions nearest to S, which make up 75% of the levels near the valence top, it had the highest mean level in a first trial. Its centre is at S, and its spread is 2.69 Å².", "In exact theory, taking an electron out of the highest filled level costs just that level's depth. A solid's bands are too spread out to show whether a hybrid obeys this, so it is asked of the function. In a cell of 54 atoms, with 0.22 eV added for the hole's periodic images, taking the electron out cost 0.02 eV more than the depth at a share of 21%, and 0.06 eV less than the depth at a share of 25%. A straight line through those gives the tuned share, 21.8%. An error of a tenth in the images' term would move that by 1.1 points.", "Band gap in the tuned hybrid, with spin–orbit coupling: 2.33 eV, indirect, from a point near k = (0.73, 0.4, −0.24) to the zone-boundary point k = (0.5, 0.5, 0). At their nearest, the two edges' k-points lie 0.17 Å⁻¹ apart. The least direct gap is 2.35 eV, at the zone-boundary point k = (0.5, 0.5, 0). Without the coupling the band gap is 2.41 eV. The change that the coupling makes was found on a coarser k-mesh. Here k is in the reciprocal axes of the conventional cell."]}, "run_times": {"this_calculation": ["Our DFT code, r²SCAN DFPT permittivity and Born charges with their ground state (18 atoms, 32 k-points, further k-points of its own for the field's response): 72 s on 16 vCPUs (AMD EPYC).", "pydefect, image-charge correction: 1 s on 4 vCPUs (AMD EPYC).", "Our DFT code, PBE-based global hybrid single point with band energies, 2 runs (18 atoms): 2.4 min (24 k-points, bands at 4 k-points) and 5.4 min (15 k-points, bands at 7 k-points) on 16 vCPUs.", "Our DFT code, range-separated hybrid single point, 2 runs (18 atoms): 72 s (15 k-points) and 88 s (24 k-points) on 16 vCPUs (AMD EPYC).", "Our DFT code, r²SCAN+SOC single point with band energies (18 atoms, 15 k-points, with a search for the band edges over many further k-points): 51 s on 16 vCPUs (Intel Xeon).", "Our DFT code, PBE-based global hybrid+SOC single point with band energies (18 atoms, 15 k-points, bands at 2 k-points): 9.4 min on 32 vCPUs (Intel Xeon)."]}}